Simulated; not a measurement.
{"formula": "Na2Cu2ZrS4", "space_group": "C2/m", "property": "point defect", "of": {"defect": "F on S's site", "site": ["S", "4i", 0.4891, 0, 0.2469]}, "method": {"name": "HSE06 supercell at one k-point, with the atoms held where r²SCAN left them after a search in PBEsol, and corrected for its size", "program": "VASP 6.6.1, with our DFT code for the band gap and the permittivities, and pydefect 0.10.1 for the correction"}, "notes": ["Only the nearest neighbours are listed, so longer bonds may be left out.", "The remaining notes are on the crystal's structure and ground state.", "r²SCAN puts Cu's and Ag's filled d levels too high, so such a compound's gap is typically 0.6 to 1.1 eV too narrow, and can close."], "caution": "Some of these results are doubtful; see the notes after them.", "structure": {"cell": {"a": 13.676, "b": 3.728, "c": 7.068, "beta": 112.45}, "sites": [["Na", "4i", 0.138, 0, 0.5591], ["Cu", "4i", 0.32, 0, 0.0116], ["Zr", "2a", 0, 0, 0], ["S", "4i", 0.2045, 0, 0.2008], ["S", "4i", 0.4891, 0, 0.2469]], "relaxed_in": "r²SCAN", "starting_structure": "a calculated one from the Materials Project"}, "values": {"host_band_gap_eV": 0.73, "stable_charges": [1, 0], "further_charges_may_be_stable": true, "transition_levels": [{"charges": "+1/0", "above_valence_band_eV": null, "below_conduction_band_eV": null}]}, "ground_state": {"method": "r²SCAN", "program": "our DFT code", "energy_above_hull_meV_per_atom": 1, "magnetic_order": "none"}, "notes_on_the_results": {"notes": ["Charges from +1 to −1 were calculated, in a supercell of 54 atoms whose images lie 9.5 Å apart. There, at one mean-value k-point, away from Γ, VASP relaxed eleven defect structures with PBEsol, and then, with r²SCAN, the best at each charge that the defect held. A relaxation stops, often at its first step in the second functional, once it is predicted to gain under 4 meV more in the first or 8 meV in the second, and that gain is counted. One that runs out of steps may have up to 50 meV left. The size correction (after Kumagai and Oba) uses a static permittivity of 12 to 33 by axis, from our DFT code's perturbation theory with r²SCAN. That functional gives this crystal a direct gap of only 0.11 eV, so the permittivity is a rough one, from a coarse k-mesh that avoids the points of high symmetry. Of two sites it is on the one that is lowest at a charge of +1, by 0.07 eV in PBEsol. Its other charges were started only there, and on another site its levels may differ.", "VASP then ran HSE06 on two of the defect's structures and on the perfect cell, with the atoms held. Those are the states that were stable in r²SCAN or might become so, and the hybrid hasn't tested any other charge. The valence-band top is the perfect cell's highest level, moved by r²SCAN's step from its k-point to the true top, and the gap of 0.7 eV is HSE06's by our DFT code.", "As the Fermi level rises through the gap, the defect's charge goes from +1 to 0. (+1/0) isn't settled: at a charge of 0, not every starting structure settled in the search for a distortion that traps its electron. It isn't known whether the defect can turn negative.", "Counting from the valence-band top, the study from r²SCAN's energies, in the same gap, has (+1/0) not settled.", "At a charge of +1, it has 2 Zr at 2.24 Å and 1 Cu at 2.61 Å, where S had 1 Cu at 2.27 Å, 2 Zr at 2.60 Å and 2 Na at 3.01 Å (of which 2 Na are now 3.47 Å away), and lies 0.7 Å off the site.", "In HSE06 some of the charge is in a band at a charge of 0, so that state is left out.", "At a charge of −1 the extra electrons spread widely from each of the search's usual starting structures that settled in PBEsol, whose conduction band lies too low. So four distorted starting structures were relaxed again at a k-point where that band lies 0.75 eV higher. None gave a settled structure with those electrons localised in the gap. A DX centre isn't ruled out.", "These further numbers aren't settled. A state at a charge of 0 isn't counted, since some of the charge is in a band. If it is counted, then by HSE06's own states, at +1 and 0, (+1/0) lies 0.05 eV inside the conduction band. The energy of so spread an electron depends on the cell. At its one k-point, the perfect crystal's lowest empty level lies 0.23 eV above the conduction-band bottom, and the electron gains up to 0.13 eV by exchange with itself."], "on_the_method": {"known_error": "Twenty donors' levels were 0.13 eV from measured ones on average, but the eight deeper than 0.1 eV were 0.3 off and the worst 1.2."}}, "run_times": {"this_property": ["Our DFT code, r²SCAN single point (9 atoms, 60 k-points): 8 s on 4 vCPUs (Intel Xeon).", "Our DFT code, HSE06 single point with band energies, 2 runs (9 atoms, 108 k-points): 36 s (bands at 1 k-point) and 93 s (bands at 5 k-points) on 16 vCPUs.", "Our DFT code, HSE06 single point (9 atoms, 108 k-points): 43 s on 16 vCPUs (Intel Xeon).", "Our DFT code, r²SCAN single point with band energies (9 atoms, 108 k-points, bands at 4 k-points): 11 s on 4 vCPUs (Intel Xeon).", "Our DFT code, r²SCAN DFPT permittivity and Born charges with their ground state (9 atoms, 60 k-points): 48 s on 16 vCPUs (AMD EPYC).", "Our DFT code, r²SCAN DFPT Γ-point phonons with their ground state (9 atoms, 60 k-points): 7.0 min on 16 vCPUs (Intel Xeon).", "pydefect, finite-size charge corrections, 11 runs: 2 to 5 s each on 4 vCPUs, summing to 36 s.", "Its runs, timed or not, include those on the perfect crystal, and the semilocal search for the defect's structures."]}}